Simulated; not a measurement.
{"formula": "ZnGa6Al", "space_group": "Amm2", "property": "electric field gradients and quadrupole couplings", "method": {"name": "r²SCAN", "program": "dft", "known_error": "In our tests on 74 crystals, 83 quadrupole couplings of various elements lay typically 10% from the measured ones, and within 25% four times in five, though small ones can be far off."}, "notes": ["The gradients are for atoms at rest. Vzz is the tensor's principal value of largest size. A coupling is the size of eQVzz/h, for the isotope's tabulated quadrupole moment Q (Stone, IAEA, INDC(NDS)-0833, 2021). A site's number counts its element's sites in the structure's order."], "caution": "Some of these results are doubtful; see the notes after them.", "structure": {"cell": {"a": 3.138, "b": 5.602, "c": 15.979}, "sites": [["Zn", "2a", 0, 0, 0], ["Ga", "2b", 0.5, 0, 0.1332], ["Ga", "2b", 0.5, 0, 0.6388], ["Ga", "4d", 0, 0.2469, 0.2529], ["Ga", "4e", 0.5, 0.2534, 0.3898], ["Al", "2a", 0, 0, 0.5017]], "relaxed_in": "r²SCAN", "starting_structure": "a calculated one from the Alexandria database"}, "values": {"sites": {"Zn": {"Vzz_1e21_V_per_m2": 2.17, "asymmetry": 0.13, "isotope": "67Zn", "quadrupole_coupling_size_MHz": 6.4, "highest_NQR_line_MHz": 1.91}, "Ga1": {"Vzz_1e21_V_per_m2": -2.91, "asymmetry": 0.57, "isotope": "69Ga", "quadrupole_coupling_size_MHz": 12.0, "highest_NQR_line_MHz": 6.34}, "Ga2": {"Vzz_1e21_V_per_m2": -4.1, "asymmetry": 0.48, "isotope": "69Ga", "quadrupole_coupling_size_MHz": 16.9, "highest_NQR_line_MHz": 8.79}, "Ga3": {"Vzz_1e21_V_per_m2": -2.73, "asymmetry": 0.91, "isotope": "69Ga", "quadrupole_coupling_size_MHz": 11.3, "highest_NQR_line_MHz": 6.38}, "Ga4": {"Vzz_1e21_V_per_m2": -2.98, "asymmetry": 0.96, "isotope": "69Ga", "quadrupole_coupling_size_MHz": 12.3, "highest_NQR_line_MHz": 7.06}, "Al": {"Vzz_1e21_V_per_m2": 0.88, "asymmetry": 0.57, "Vzz_axis": "along a", "isotope": "27Al", "quadrupole_coupling_size_MHz": 3.11, "highest_NQR_line_MHz": 0.884}}}, "ground_state": {"method": "r²SCAN", "program": "dft", "energy_above_hull_meV_per_atom": 84, "magnetic_order": "none"}, "notes_on_the_results": {"notes": ["By Löwdin's projections, Al's p orbital along the axis of Vzz holds 0.61 electrons, and the two across it 0.71 each on average. These counts move charge from anions to cations, so they compare only between sites with like neighbours, and to about 0.03 electron. In our tests an imbalance of under 0.2 electron followed the gradient poorly.", "At Zn, Ga1, Ga2, Ga3 and Ga4, a coarser mesh of k-points may change the gradient by up to a quarter, or by 0.04 × 10²¹ V/m² where it is small.", "Where the asymmetry is near 1, Vzz's sign and axis say little.", "The remaining notes are on the crystal's structure and ground state.", "The crystal's relaxation moved far from the starting structure."]}, "run_times": {"this_property": ["r²SCAN single point with electric field gradients, 2 runs (8 atoms): 16 s (1,404 k-points) and 33 s (2,808 k-points) on 16 vCPUs (AMD EPYC).", "r²SCAN single point (8 atoms, 594 k-points): 43 s on 4 vCPUs (AMD EPYC).", "Together these used 16 vCPU-minutes."]}}